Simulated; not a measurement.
{"formula": "Co4B6O13", "space_group": "I-43m", "property": "a calculation that gave no result", "of": {"calculation": "magnetocrystalline anisotropy", "settings": {"functional": "r2SCAN", "self-consistent": false}}, "method": {"name": "magnetocrystalline anisotropy, for the crystal as relaxed in r²SCAN+U (U = 2.3 eV on Co)", "program": "dft"}, "notes": ["The remaining notes are on the crystal's structure and ground state.", "In our tests on oxides, the gap in r²SCAN with a U missed measured ones by 0.5 eV on average, and was about as often too wide as too narrow.", "r²SCAN+U can choose the wrong magnetic order, or give one to a crystal that really has none."], "structure": {"cell": {"a": 7.488}, "sites": [["Co", "8c", 0.1536, 0.1536, 0.1536], ["B", "12d", 0.25, 0.5, 0], ["O", "2a", 0, 0, 0], ["O", "24g", 0.1408, 0.1408, 0.4171]], "relaxed_in": "r²SCAN+U (U = 2.3 eV on Co)", "starting_structure": "a measured one from the Crystallography Open Database"}, "ground_state": {"method": "r²SCAN+U", "program": "dft", "energy_above_hull_meV_per_atom": 0, "magnetic_order": "antiferromagnetic"}, "notes_on_the_results": {"notes": ["The anisotropy is not settled, since the spins' response to spin–orbit coupling comes out unstable. An unstable response may be the method's fault, or the calculated collinear order may be no minimum."]}, "run_times": {"this_calculation": ["r²SCAN single point with force-theorem magnetic anisotropy, stopped by an error, 3 runs (23 atoms, 4×4×4 k-mesh, spin-polarised): 46 to 72 s each on 16 vCPUs (Intel Xeon), summing to 2.8 min."]}}